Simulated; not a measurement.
{"formula": "ZnSe", "space_group": "F-43m", "property": "the electronic and static permittivities, Born charges and optical vibrations at Γ", "method": {"name": "the dielectric response, starting from the crystal as relaxed in r²SCAN+D4", "program": "our DFT code", "run_in": "r²SCAN+D4", "as_run": ["Our DFT code calculated the response to a field by perturbation theory in r²SCAN, and the vibrations at Γ from displacements in r²SCAN+D4, for the relaxed crystal."], "by_quantity": ["birefringence: r²SCAN, of the electrons alone, at long wavelengths; in size", "electronic permittivity: r²SCAN", "refractive index: r²SCAN, of the electrons alone, at long wavelengths"], "in_general": "Perturbation theory gives the electronic permittivity and, except in most magnets, the Born charges. Where it can't take the ground state's functional, another stands in. Harmonic vibrations give the ions' part. Against measurements, r²SCAN's electronic permittivity was typically 5% off (HSE06's 2%), at worst 31% high or 66% low, and the top frequency 3%. Across 120 crystals, r²SCAN's static permittivity was typically 4% off below 20, and 21% above. Our DFT code gives the electrons' response and force constants. A repeat uses VASP. Our own scripts take slopes where runs give only forces or Berry phases, impose symmetry and sum rules, find the modes, and apply Gonze and Lee's formulas."}, "notes": ["Our DFT code calculated the response to a field by perturbation theory in r²SCAN, and the vibrations at Γ from displacements in r²SCAN+D4, for the relaxed crystal."], "structure": {"cell": {"a": 5.645}, "sites": [["Zn", "4a", 0, 0, 0], ["Se", "4c", 0.25, 0.25, 0.25]], "relaxed_in": "r²SCAN+D4", "starting_structure": "a measured one from the Crystallography Open Database"}, "values": {"electronic_permittivity": "6.39 (in r²SCAN)", "static_permittivity": 9.3, "refractive_index": "2.529 (in r²SCAN)", "birefringence": "0 (in r²SCAN)", "lowest_optical_vibration_at_Γ_in_cm⁻¹": 208, "highest_vibration_at_Γ_without_the_longitudinal_shift_in_cm⁻¹": 208, "highest_vibration_at_Γ_with_the_longitudinal_shift_in_cm⁻¹": 252}, "notes_on_the_results": {"notes": ["Electronic permittivity ε∞, with the ions held: 6.39. Well below the gap and above the vibrations, the mean gives a refractive index of 2.529.", "Born charges in e, as means over directions: Zn +2.04, Se −2.04.", "Static permittivity, with the ions free and the cell held: 9.32. The ions' part comes from the vibration at 208 cm⁻¹, whose kinetic energy is 55% Zn and 45% Se.", "Optical vibrations at Γ, without the longitudinal shift, in cm⁻¹: 208* (×3). Those marked * are infrared-active. With the field that a long polar wave brings, the highest frequency in any direction is 252 cm⁻¹."]}, "run_times": {"this_calculation": ["Our DFT code, r²SCAN+D4 finite-difference Γ-point phonons with their ground state (2 atoms, 7×7×7 k-mesh): 4 s on 4 vCPUs (Intel Xeon).", "Our DFT code, r²SCAN DFPT permittivity and Born charges with their ground state (2 atoms, 7×7×7 k-mesh, 8×8×8 k-mesh for the field's response in a reduced basis): 21 s on 4 vCPUs (Intel Xeon).", "Together these used 1.7 vCPU-minutes."]}}